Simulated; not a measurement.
{"material": "amorphous SiO₂/largely crystalline HfO₂ with an oxide layer of 75% Bi and 25% La", "family": "dipole layers between amorphous silica and largely crystalline hafnia", "design": {"dopant": "La", "codopant": "Bi", "share": 75}, "added_cations_1e14_per_cm2": {"Bi": 5.44, "La": 1.81}, "method": "Learned potentials made this structure. NEP89 quenched the two films, and PET-MAD relaxed them, and then, with every mass set to 25 u, melted the middle of the stack at 5000 K, held it at 3200 K for 4.5 ps, cooled it to 1400 K in 9 ps and then to 100 K, and relaxed it. r²SCAN at 500 eV (PAW, Γ point, dipole correction) then relaxed it for up to 12 steps, towards 0.12 eV/Å. Atoms tagged 0 stayed where the potentials put them, and those tagged 2 moved as one body. The undoped stacks' and crystalline oxides' values were calculated beforehand in the DFT code, with the same PAW files. A threshold shift is the vacuum step of a blank, which is the same stack with a layer of HfO₂, less this stack's.", "check_against_measurements": "This method missed its check: for six elements, differences between mean shifts were 0.32 V off, where 0.25 was allowed and predicting no change gives 0.44. That supports a large change's direction, and not its size. The other quantities are unchecked. No measured shift was compared for Bi.", "limits": "There is no silicon channel, gate metal or fixed charge, and the layer was put at the interface by hand. The potentials have no explicit long-range electrostatics. PET-MAD's energies favour large dipoles more than r²SCAN's do, so it probably exaggerates differences between layers. The slab's free faces can set its gap. The melt's height is fixed by an assumed volume for each oxide, which the added thickness mostly repeats.", "note": "This is one small glass. Its step scatters from glass to glass by 0.6 to 1.2 V, depending on the layer, so only the mean of many is a prediction. A state's shares are as the DFT code divides it among the atoms, and another division would give other shares.", "zero_of_the_shifts": "The blank only adds HfO₂ to HfO₂, which should shift nothing, yet its vacuum step lies 0.26 ± 0.05 V from that of the stack with no layer, for an unknown cause. So the zero of these shifts is unsure by about that much, and those from the blank were mostly more negative than the measured ones.", "threshold_shift_of_all_cells_V": {"mean": -0.705, "standard_error": 0.06, "cells": 126, "mean_from_the_stack_with_no_layer": -0.448}, "r2SCAN": {"vacuum_step_hafnia_less_silica_eV": -0.788, "slab_gap_eV": 3.247, "highest_filled_state_shares": {"O": 0.79, "Si": 0.0, "Hf": 0.02, "La": 0.01, "Bi": 0.17}, "lowest_empty_state_shares": {"O": 0.44, "Si": 0.02, "Hf": 0.02, "La": 0.03, "Bi": 0.49}, "threshold_shift_V": -0.908, "largest_force_left_eV_per_angstrom": 0.118, "dopants": {"Bi": {"effective_coordination_number": 3.24, "oxygen_bond_angstrom": 2.142, "share_of_its_oxygens_on_Si": 0.2, "share_of_its_oxygens_on_Hf": 0.53}, "La": {"effective_coordination_number": 6.89, "oxygen_bond_angstrom": 2.523, "share_of_its_oxygens_on_Si": 0.14, "share_of_its_oxygens_on_Hf": 0.71}}, "Si_O_Si_bridges": 46, "oxygens_on_one_Si": 4, "O_O_bonds": 0}, "structure_from_the_learned_potentials": {"cell_angstrom": [10.5, 10.5, 30.0], "elements": "O O O O O Si Si O O O O O O O Si O O Si O O O Si Si Si Si O O Si O O O Si O Si O O O O O O O Si O O O Si O Si O O Si Si O O Si O Si O O Si Si O O O Si O Si O O Si O Si O O O O Hf Hf O Hf Hf O O O O O O O O Hf O O Hf Hf O Hf O Hf Hf O O O Hf O Hf Hf O Hf O Hf O O O O Hf O Hf Hf O Hf O Hf O Hf O O O O O O O O O O O O O O O Hf Hf Hf O O O O O La Bi O O Bi O O Bi O La Bi O Bi O O Bi O", "tags": "00010000110000011110000101110100111110010010011010111110110100111001111021121221221111122221212221111121122211212212122211121112221211222121211211111111111111111111", "positions_angstrom": [[8.595, 2.858, 5.42], [7.49, 2.323, 7.73], [4.572, 2.184, 8.014], [4.136, 6.916, 12.087], [8.938, 7.068, 8.671], [7.246, 3.088, 6.321], [4.482, 1.883, 6.425], [7.182, 4.684, 6.603], [7.936, 2.902, 11.845], [4.779, 0.081, 9.793], [0.291, 10.341, 8.084], [3.583, 8.041, 5.968], [9.866, 8.601, 6.378], [5.073, 6.066, 6.532], [10.054, 2.414, 6.022], [10.053, 4.415, 11.75], [1.901, 5.483, 12.238], [4.221, 1.625, 9.502], [2.656, 1.09, 9.442], [5.875, 2.416, 5.741], [7.478, 7.368, 6.57], [3.532, 6.531, 6.572], [8.811, 2.454, 8.652], [4.495, 7.908, 13.355], [6.568, 6.095, 7.107], [8.78, 3.77, 9.535], [2.626, 9.063, 10.683], [4.541, 2.767, 12.449], [2.935, 6.519, 8.092], [3.436, 5.081, 10.187], [10.207, 0.818, 5.684], [3.209, 9.513, 6.556], [4.384, 4.386, 12.551], [9.996, 8.524, 11.8], [2.52, 6.326, 20.748], [2.094, 9.92, 17.167], [9.005, 1.148, 9.583], [2.65, 5.409, 5.758], [6.499, 6.269, 8.728], [4.53, 2.498, 10.826], [4.184, 0.282, 6.18], [2.167, 3.931, 6.299], [0.944, 5.59, 9.764], [8.343, 9.506, 8.197], [10.048, 2.59, 7.632], [7.658, 6.788, 9.764], [5.893, 2.204, 13.128], [9.527, 10.202, 9.094], [7.836, 5.613, 10.911], [0.786, 3.398, 5.596], [3.496, 5.483, 11.766], [2.213, 9.558, 12.177], [9.949, 9.376, 10.427], [4.383, 7.202, 14.775], [0.552, 5.627, 11.329], [2.064, 4.099, 7.934], [3.23, 10.042, 9.55], [2.591, 9.744, 20.234], [1.741, 9.798, 5.96], [8.581, 4.161, 11.073], [8.673, 8.107, 7.402], [3.147, 9.31, 8.158], [10.19, 6.958, 11.526], [5.966, 8.564, 12.958], [7.177, 9.062, 11.999], [3.262, 2.797, 5.895], [2.335, 5.307, 9.004], [7.229, 8.152, 10.604], [7.17, 0.209, 11.893], [7.378, 1.621, 12.751], [8.651, 8.738, 12.677], [0.245, 10.005, 6.494], [3.942, 2.827, 24.513], [4.851, 1.073, 18.747], [0.271, 8.153, 19.012], [1.5, 2.826, 24.574], [8.98, 0.918, 20.477], [2.649, 4.576, 24.148], [9.15, 8.076, 22.56], [1.113, 10.014, 18.915], [0.061, 6.325, 23.05], [9.19, 9.831, 24.51], [5.095, 6.335, 20.911], [7.834, 6.449, 20.74], [2.348, 4.482, 18.802], [1.322, 0.787, 14.923], [1.244, 6.276, 16.958], [9.19, 2.83, 24.512], [6.748, 2.828, 24.567], [2.648, 1.076, 24.147], [6.429, 1.078, 22.749], [8.19, 7.471, 18.54], [7.895, 4.578, 24.141], [3.6, 4.588, 20.486], [1.5, 9.824, 24.573], [0.063, 2.828, 23.044], [9.152, 1.084, 22.556], [0.933, 2.955, 19.193], [3.604, 1.145, 20.42], [10.334, 9.847, 20.899], [3.412, 2.145, 13.422], [6.433, 5.836, 17.079], [2.649, 8.075, 24.15], [4.979, 2.816, 20.761], [1.259, 6.332, 19.085], [5.311, 6.328, 23.04], [6.425, 4.578, 22.75], [7.896, 8.077, 24.142], [7.869, 9.636, 20.357], [5.962, 2.92, 18.758], [3.902, 1.078, 22.562], [7.217, 2.556, 17.108], [6.749, 6.328, 24.565], [3.942, 9.83, 24.519], [9.157, 8.037, 20.351], [3.9, 8.082, 22.563], [3.85, 7.984, 20.326], [7.898, 1.078, 24.139], [1.177, 1.077, 22.758], [0.064, 9.826, 23.043], [10.311, 4.72, 18.972], [9.011, 4.762, 20.486], [2.365, 2.868, 20.781], [5.311, 2.828, 23.041], [8.852, 3.843, 15.572], [3.367, 9.144, 13.232], [9.981, 2.841, 20.822], [1.175, 4.578, 22.762], [1.502, 6.325, 24.58], [3.945, 6.328, 24.516], [0.691, 2.927, 17.07], [6.75, 9.829, 24.568], [5.015, 9.932, 20.892], [2.267, 1.401, 18.798], [9.146, 4.584, 22.557], [3.898, 4.582, 22.56], [9.19, 6.327, 24.521], [7.415, 4.285, 19.4], [1.177, 8.072, 22.761], [6.275, 10.09, 19.177], [5.311, 9.829, 23.044], [6.477, 6.248, 19.212], [10.225, 1.072, 18.901], [6.427, 8.079, 22.751], [5.523, 8.122, 19.06], [8.257, 1.396, 14.066], [7.088, 9.912, 17.358], [3.818, 5.817, 16.782], [1.137, 9.151, 15.529], [0.811, 8.878, 12.686], [2.663, 4.09, 15.585], [8.999, 1.789, 16.182], [4.94, 4.798, 18.969], [7.28, 1.474, 19.609], [6.677, 4.155, 15.754], [3.028, 7.334, 18.558], [3.013, 1.932, 16.555], [1.34, 2.062, 13.278], [9.842, 9.432, 16.542], [8.038, 8.27, 16.597], [10.369, 6.36, 20.89], [4.851, 3.285, 16.966], [0.63, 4.674, 15.757], [1.818, 0.592, 11.972]]}, "structure_after_r2SCAN": {"cell_angstrom": [10.5, 10.5, 30.0], "elements": "O O O O O Si Si O O O O O O O Si O O Si O O O Si Si Si Si O O Si O O O Si O Si O O O O O O O Si O O O Si O Si O O Si Si O O Si O Si O O Si Si O O O Si O Si O O Si O Si O O O O Hf Hf O Hf Hf O O O O O O O O Hf O O Hf Hf O Hf O Hf Hf O O O Hf O Hf Hf O Hf O Hf O O O O Hf O Hf Hf O Hf O Hf O Hf O O O O O O O O O O O O O O O Hf Hf Hf O O O O O La Bi O O Bi O O Bi O La Bi O Bi O O Bi O", "tags": "00010000110000011110000101110100111110010010011010111110110100111001111021121221221111122221212221111121122211212212122211121112221211222121211211111111111111111111", "positions_angstrom": [[8.595, 2.858, 5.42], [7.49, 2.323, 7.73], [4.572, 2.184, 8.014], [4.079, 7.043, 11.957], [8.938, 7.068, 8.671], [7.246, 3.088, 6.321], [4.482, 1.883, 6.425], [7.182, 4.684, 6.603], [7.864, 2.991, 11.764], [4.71, 0.114, 9.828], [0.291, 10.341, 8.084], [3.583, 8.041, 5.968], [9.866, 8.601, 6.378], [5.073, 6.066, 6.532], [10.054, 2.414, 6.022], [10.051, 4.454, 11.67], [1.914, 5.506, 12.197], [4.179, 1.655, 9.497], [2.614, 1.133, 9.371], [5.875, 2.416, 5.741], [7.478, 7.368, 6.57], [3.532, 6.531, 6.572], [8.811, 2.454, 8.652], [4.469, 8.091, 13.169], [6.568, 6.095, 7.107], [8.764, 3.804, 9.487], [2.488, 9.134, 10.629], [4.523, 2.879, 12.401], [2.935, 6.519, 8.092], [3.437, 5.082, 10.167], [10.207, 0.818, 5.684], [3.209, 9.513, 6.556], [4.486, 4.517, 12.48], [9.986, 8.563, 11.804], [2.425, 7.121, 20.423], [1.987, 10.62, 16.983], [9.019, 1.155, 9.583], [2.65, 5.409, 5.758], [6.499, 6.269, 8.728], [4.468, 2.571, 10.786], [4.184, 0.282, 6.18], [2.167, 3.931, 6.299], [0.947, 5.653, 9.739], [8.343, 9.506, 8.197], [10.048, 2.59, 7.632], [7.652, 6.827, 9.743], [5.84, 2.224, 13.058], [9.527, 10.202, 9.094], [7.844, 5.68, 10.898], [0.786, 3.398, 5.596], [3.51, 5.562, 11.725], [2.138, 9.693, 12.115], [9.947, 9.372, 10.409], [4.425, 7.423, 14.593], [0.557, 5.675, 11.304], [2.064, 4.099, 7.934], [3.168, 10.083, 9.528], [2.526, 10.544, 19.986], [1.741, 9.798, 5.96], [8.565, 4.22, 11.021], [8.673, 8.107, 7.402], [3.147, 9.31, 8.158], [10.202, 6.995, 11.574], [5.935, 8.71, 12.788], [7.183, 9.168, 11.886], [3.262, 2.797, 5.895], [2.335, 5.307, 9.004], [7.237, 8.216, 10.525], [7.196, 0.305, 11.773], [7.347, 1.704, 12.668], [8.615, 8.801, 12.627], [0.245, 10.005, 6.494], [3.85, 3.652, 24.174], [4.758, 1.872, 18.391], [0.184, 8.952, 18.686], [1.408, 3.652, 24.234], [8.868, 1.736, 20.148], [2.557, 5.401, 23.808], [9.058, 8.901, 22.22], [1.027, 10.822, 18.718], [-0.031, 7.15, 22.71], [9.098, 10.656, 24.17], [5.014, 7.137, 20.564], [7.753, 7.266, 20.4], [2.253, 5.269, 18.472], [1.128, 1.296, 14.795], [1.16, 7.032, 16.623], [9.098, 3.656, 24.172], [6.656, 3.653, 24.227], [2.556, 1.901, 23.808], [6.337, 1.904, 22.409], [8.082, 8.274, 18.191], [7.803, 5.403, 23.801], [3.507, 5.387, 20.159], [1.408, 10.65, 24.233], [-0.029, 3.653, 22.704], [9.06, 1.909, 22.216], [0.835, 3.75, 18.868], [3.542, 1.955, 20.096], [10.244, 10.666, 20.568], [3.315, 2.381, 13.351], [6.472, 6.506, 16.776], [2.557, 8.9, 23.81], [4.895, 3.625, 20.425], [1.167, 7.135, 18.754], [5.219, 7.154, 22.7], [6.333, 5.404, 22.41], [7.804, 8.902, 23.802], [7.795, 10.445, 19.986], [5.897, 3.717, 18.414], [3.81, 1.904, 22.222], [7.235, 3.395, 16.844], [6.657, 7.154, 24.225], [3.85, 10.656, 24.179], [9.061, 8.84, 20.005], [3.808, 8.907, 22.223], [3.772, 8.772, 19.978], [7.806, 1.904, 23.799], [1.085, 1.902, 22.418], [-0.028, 10.651, 22.703], [10.213, 5.522, 18.627], [8.929, 5.57, 20.156], [2.278, 3.676, 20.457], [5.219, 3.653, 22.701], [8.832, 4.261, 15.002], [3.367, 9.33, 13.092], [9.893, 3.656, 20.488], [1.083, 5.404, 22.422], [1.41, 7.151, 24.24], [3.853, 7.154, 24.176], [0.549, 3.65, 16.78], [6.658, 10.654, 24.228], [4.955, 10.761, 20.547], [2.168, 2.176, 18.508], [9.055, 5.409, 22.217], [3.806, 5.407, 22.22], [9.098, 7.152, 24.181], [7.304, 5.078, 19.149], [1.085, 8.897, 22.421], [6.187, 10.888, 18.828], [5.219, 10.654, 22.704], [6.41, 7.042, 18.876], [10.117, 1.864, 18.586], [6.335, 8.904, 22.411], [5.44, 8.924, 18.709], [8.257, 1.493, 13.951], [7.011, 10.754, 17.001], [3.7, 6.339, 16.552], [1.072, 9.607, 15.462], [0.783, 8.972, 12.684], [2.465, 4.654, 15.24], [8.947, 2.349, 15.95], [4.847, 5.583, 18.628], [7.173, 2.271, 19.286], [6.688, 4.87, 15.408], [2.944, 8.108, 18.239], [2.939, 2.551, 16.24], [1.226, 2.333, 13.045], [9.707, 10.015, 16.224], [7.842, 9.03, 16.234], [10.281, 7.171, 20.549], [4.79, 4.006, 16.594], [0.486, 5.349, 15.451], [1.738, 0.715, 11.913]]}, "run_times": ["melt and quench of 2 cells with the learned potential PET-MAD, 64 runs (164 atoms): 2,636 to 8,797 s each on 4 vCPUs (AMD EPYC, Intel Xeon).", "r²SCAN relaxation, 127 runs (164 atoms): 116 to 1,249 s each on 16 vCPUs (AMD EPYC, Intel Xeon).", "HSE06 single point, 4 runs (164 atoms): 659 to 1,110 s each on 16 vCPUs (Intel Xeon)."]}